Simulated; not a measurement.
{"formula": "CsCeCoSe3", "space_group": "Cmcm", "property": "band gap", "method": {"name": "HSE06, without phonons or spin–orbit coupling", "program": "dft", "known_error": "In our tests on 44 magnetic insulators of 3d metals, HSE06 missed the measured gap, mostly an edge of absorption, by 0.7 eV on average, and was usually too wide."}, "notes": ["Whether the gap is direct is judged in the zone of the magnetic cell, which is twice as large as the crystal's primitive cell and folds its bands.", "HSE06 can open a false gap in a magnetic chalcogenide, pnictide or intermetallic compound of V, Cr, Fe, Co or Ni that is really a metal, or make a real gap far too wide: in one of our tests three times the measured one.", "The remaining notes are on the crystal's structure and ground state.", "r²SCAN leaves the 4f electron of trivalent Ce at the Fermi level, which can make an insulator a metal. A partly filled 4f shell has several states in r²SCAN, and a calculation can end in one that is up to 0.1 eV per atom above the lowest.", "Without a U, r²SCAN+rVV10 can turn an insulating sulfide or selenide with moments into a metal, as r²SCAN did GaV₄S₈ in our tests, though most such metals had no gap in HSE06 either.", "r²SCAN+rVV10 can give a metal moments that are too large, or that the real one lacks, and can choose the wrong order."], "caution": "The crystal's structure or ground state is in some doubt; see the notes after the results.", "values": {"band_gap_eV": 1.45, "gap_type": "indirect", "least_direct_gap_eV": 1.55}, "structure": {"cell": {"a": 4.198, "b": 15.751, "c": 11.046}, "sites": [["Cs", "4c", 0, 0.2618, 0.25], ["Ce", "4a", 0, 0, 0], ["Co", "4c", 0, 0.5357, 0.25], ["Se", "4c", 0, 0.9458, 0.25], ["Se", "8f", 0, 0.3802, 0.5674]], "relaxed_in": "r²SCAN+rVV10", "starting_structure": "a calculated one from the Alexandria database"}, "ground_state": {"method": "r²SCAN+rVV10", "program": "dft", "energy_above_hull_meV_per_atom": 0, "band_gap_eV": 0.0, "magnetic_order": "antiferromagnetic", "kind_of_order_is_decided_in_this_method": false}, "notes_on_the_results": {"notes": ["The structure was relaxed as a metal's, since r²SCAN+rVV10 leaves it no gap.", "The remaining notes are on the crystal's structure and ground state.", "The magnetic order is undecided, since the lowest states are too close to rank with confidence."]}, "run_times": {"this_property": ["HSE06 single point with band energies (24 atoms, 12 k-points, bands at 5 k-points, spin-polarised): 65 min on 32 vCPUs (Intel Xeon)."]}}